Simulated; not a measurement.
{"formula": "Ti4FeAl2O", "space_group": "P-3m1", "property": "relaxed structure and formation energy", "method": {"name": "r²SCAN", "program": "dft", "known_error": "On magnetic metals in our tests, it missed measured formation enthalpies by 0.08 eV per atom and volumes by 2% on average. Its competing phases and elements may have used any of our builds. Put on one zero, their energies agreed within 0.13 meV per atom in nine of ten, but about one magnetic run in fifty ended in another state."}, "notes": ["A learned potential took the relaxation's first steps, and DFT finished it. No distortion of lower symmetry was looked for, except any that an order of spins or orbitals brings, so the crystal may be unstable against one.", "The hull is built from a list of measured and predicted phases of these elements, in the same method. Most of those were relaxed by a learned potential and then loosely by DFT, which in a few left the potential's cell as it was.", "In our tests the cohesive energies of 22 transition metals missed by 0.4 eV per atom on average, and a compound carries its elements' errors in proportion.", "The states at the Fermi level are averaged over about 0.1 eV.", "A label such as Ti1 counts that element's sites, in the structure's order.", "Our list of phases has no other structure of this formula, so none was compared.", "r²SCAN can give a metal moments that are too large, or that the real one lacks, and can choose the wrong order."], "caution": "Some of these results are doubtful; see the notes after them.", "structure": {"cell": {"a": 2.9, "c": 15.479}, "sites": [["Ti", "2d", "1/3", "2/3", 0.1243], ["Ti", "2d", "1/3", "2/3", 0.4151], ["Fe", "1a", 0, 0, 0], ["Al", "2d", "1/3", "2/3", 0.727], ["O", "1b", 0, 0, 0.5]], "relaxed_in": "r²SCAN", "before_relaxation": {"source": "a calculated one, made by putting other elements into a structure from the Materials Project or the Crystallography Open Database and relaxing it with the learned potential PET-OMat", "space_group": "P-3m1", "cell": {"a": 2.929, "c": 15.235}, "sites": [["Ti", "2d", "1/3", "2/3", 0.1188], ["Ti", "2d", "1/3", "2/3", 0.4144], ["Fe", "1a", 0, 0, 0], ["Al", "2d", "1/3", "2/3", 0.7303], ["O", "1b", 0, 0, 0.5]]}}, "values": {"formation_energy_eV_per_atom": -0.839, "energy_above_hull_meV_per_atom": 182, "cohesive_energy_eV_per_atom": 5.02, "band_gap_eV": 0.0, "states_at_fermi_level_per_eV_per_atom": 0.73, "unenhanced_sommerfeld_coefficient_mJ_per_K2_per_mol_of_atoms": 1.72, "density_g_per_cm3": 4.67, "volume_Å3_per_atom": 14.09, "magnetic_order": "ferromagnetic", "kind_of_order_is_decided_in_this_method": false, "net_moment_μB_per_formula_unit": 1.13, "dimensions_of_bonding": 3, "is_polar": false, "nearest_neighbours_Å": {"Ti–O": 2.13, "Ti–Fe": 2.55, "Ti–Al": 2.76}, "neighbours": {"Ti1": "3 Fe at 2.55 Å, 3 Al at 2.85 Å and 6 Ti at 2.90 Å [cuboctahedron]", "Ti2": "3 O at 2.13 Å, 3 Al at 2.76 Å and 9 Ti (6 at 2.90 and 3 at 3.12 Å)", "Fe": "6 Ti at 2.55 Å and 6 Fe at 2.90 Å [cuboctahedron]", "Al": "6 Ti (3 at 2.76 and 3 at 2.85 Å) and 6 Al at 2.90 Å [anticuboctahedron]", "O": "6 Ti at 2.13 Å [OTi₆ octahedron, angles 86 to 94°]"}, "lowest_mixture_of_other_formulas": [{"formula": "Ti3Al2O", "space_group": "P4_132", "share_of_atoms": 0.75, "formation_energy_eV_per_atom": -1.285, "structure_is_from": "Alexandria"}, {"formula": "TiFe", "space_group": "Pm-3m", "share_of_atoms": 0.25, "formation_energy_eV_per_atom": -0.228, "structure_is_from": "the Materials Project"}], "energy_above_that_mixture_meV_per_atom": 182}, "notes_on_the_results": {"notes": ["Another state ties with parallel spins, which are shown by convention.", "Through its 3 O, Ti2 shares edges with 3 Ti, and corners with 9 Ti (Ti–O–Ti 86 to 180°). That count leaves out Fe and Al.", "The formation energy is relative to ω-Ti (lower in r²SCAN than its usual form), ferromagnetic bcc Fe, fcc Al and O₂ molecules.", "The magnetic order is undecided, since the lowest states are too close to rank with confidence."]}, "run_times": {"relaxation_and_ground_state": ["The learned potential PET-OMat, first guess at the structure, which DFT may not use (8 atoms): 6 s on 4 vCPUs (AMD EPYC).", "r²SCAN single point, 2 runs (8 atoms, spin-polarised): 9 s (128 k-points) and 16 s (288 k-points, light settings) on 4 vCPUs (AMD EPYC).", "r²SCAN relaxation (8 atoms, 441 k-points, spin-polarised, 7 steps): 15 s on 16 vCPUs (AMD EPYC).", "r²SCAN single point, 4 runs (light settings): from 4 s (8 atoms, 288 k-points) to 15 s (16 atoms, 144 k-points, spin-polarised) on 4 vCPUs (AMD EPYC), summing to 38 s.", "r²SCAN single point, 8 runs (spin-polarised): from 12 s (16 atoms, 144 k-points, light settings) to 31 s (32 atoms, 72 k-points, light settings) on 16 vCPUs (AMD EPYC), summing to 2.5 min.", "r²SCAN single point with band energies (8 atoms, 1,156 k-points, bands at 231 k-points, spin-polarised): 17 s on 16 vCPUs (AMD EPYC).", "Together these used 53 vCPU-minutes."]}}